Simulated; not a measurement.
{"formula": "K2CeScTe4", "space_group": "P2/m", "property": "magnetic ground state among collinear orders", "method": {"name": "r²SCAN+rVV10", "program": "dft", "known_error": "On compounds of Ce, Yb and the actinides in our tests, it told rightly whether a magnet has a net moment or is an antiferromagnet in 29 of 41, and gave moments to 30 of 43 that have no magnetic order. Its competing phases and elements may have used any of our builds. Put on one zero, their energies agreed within 0.13 meV per atom in nine of ten, but about one magnetic run in fifty ended in another state."}, "notes": ["The moments are spins alone, and a site's is that within a sphere whose radius is about 0.4 of its atom's shortest bond.", "The values with spin–orbit coupling rest on a further run, with no atom moved and the spins started along c. All the others leave it out. A small change in Ce's spin doesn't show that the coupling matters little.", "r²SCAN leaves the 4f electron of trivalent Ce at the Fermi level, which can make an insulator a metal. A partly filled 4f shell has several states in r²SCAN, and a calculation can end in one that is up to 0.1 eV per atom above the lowest.", "Beside the open 4f shell of trivalent Ce, Eu or Yb, the gap in r²SCAN+rVV10 usually opens at the 4f levels, and was 4 to 8 times too narrow in our tests on five oxides.", "The moment on Ce is the spin alone, without the orbital moment, which opposes the spin and is usually larger."], "caution": "Some of these results are doubtful; see the notes after them.", "values": {"magnetic_order": "antiferromagnetic", "kind_of_order_is_decided_in_this_method": false, "net_moment_μB_per_formula_unit": 0.0, "site_moments_μB": {"Ce": [1.04, -1.04]}, "with_spin_orbit": {"sizes_of_spin_moments_μB": {"Ce": 1.03}}, "without_it_on_the_same_k_points": {"sizes_of_spin_moments_μB": {"Ce": 1.04}}, "list_of_orders": [{"order": "the ground state's order (spins opposed in all of the Ce–Ce pairs at 4.46 Å, none at 7.75 Å and none at 8.48 Å)", "energy_meV_per_magnetic_atom": -179}, {"order": "spins opposed in none of the Ce–Ce pairs at 4.46 Å, none at 7.75 Å and all at 8.48 Å", "energy_meV_per_magnetic_atom": -178}, {"order": "spins opposed in all of the Ce–Ce pairs at 4.46 Å, all at 7.75 Å and all at 8.48 Å", "energy_meV_per_magnetic_atom": -1.2}, {"order": "spins opposed in all of the Ce–Ce pairs at 4.46 Å, none at 7.75 Å and all at 8.48 Å", "energy_meV_per_magnetic_atom": -0.9}, {"order": "parallel spins", "energy_meV_per_magnetic_atom": 0}]}, "structure": {"cell": {"a": 7.753, "b": 4.459, "c": 8.483, "beta": 107.6}, "sites": [["K", "1a", 0, 0, 0], ["K", "1e", 0.5, 0.5, 0], ["Ce", "1f", 0, 0.5, 0.5], ["Sc", "1g", 0.5, 0, 0.5], ["Te", "2m", 0.2569, 0, 0.7135], ["Te", "2n", 0.2823, 0.5, 0.2958]], "relaxed_in": "r²SCAN+rVV10", "starting_structure": "a calculated one from the Alexandria database"}, "ground_state": {"method": "r²SCAN+rVV10", "program": "dft", "energy_above_hull_meV_per_atom": 23}, "notes_on_the_results": {"notes": ["By their coarse meshes of k-points, the list's energies can be several meV off.", "The magnetic order is undecided, since the lowest states are too close to rank with confidence. One of them has a net moment of 1.0 μB per formula unit, and the values are for another. Spins are opposed in all of the Ce–Ce pairs at 4.46 Å. The spins form alternating (010) layers, 4.5 Å apart.", "This is the lowest state found from nine collinear starts. The list's distances and energies, per Ce, are from rougher runs with fewer k-points, on the structure relaxed from parallel spins. With the full k-points, and relaxed only where that promised a gain, this state lies 0.8 meV per Ce below parallel spins. Relaxing this order promised next to no gain, so its structure is the one to which the parallel start relaxed. The list leaves out further states, from −0.5 up.", "The list's differences are far larger than the final runs', so its states probably have other fillings of the orbitals, and those differences aren't couplings of the spins."]}}